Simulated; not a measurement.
{"formula": "Ba2Ag3InGe4", "space_group": "P-4m2", "property": "electric field gradients and quadrupole couplings", "method": {"name": "r²SCAN", "program": "dft", "known_error": "In our tests on 74 crystals, 83 quadrupole couplings of various elements lay typically 10% from the measured ones, and within 25% four times in five, though small ones can be far off."}, "notes": ["The gradients are for atoms at rest. Vzz is the tensor's principal value of largest size. A coupling is the size of eQVzz/h, for the isotope's tabulated quadrupole moment Q (Stone, IAEA, INDC(NDS)-0833, 2021). A site's number counts its element's sites in the structure's order.", "Spin–orbit coupling is left out, which can move the gradients at and beside In. In our tests it moved some heavy elements' by next to nothing, and Bi's in Bi₂Se₃ by over half."], "caution": "Some of these results are doubtful; see the notes after them.", "values": {"sites": {"Ba": {"Vzz_1e21_V_per_m2": 3.92, "asymmetry": 0.8, "isotope": "137Ba", "quadrupole_coupling_size_MHz": 22.4, "highest_NQR_line_MHz": 12.3}, "Ag1": {"Vzz_1e21_V_per_m2": -3.31, "asymmetry": 0.0}, "Ag2": {"Vzz_1e21_V_per_m2": -2.5, "asymmetry": 0.01}, "In": {"Vzz_1e21_V_per_m2": -4.83, "asymmetry": 0.0, "Vzz_axis": "along c", "isotope": "115In", "quadrupole_coupling_size_MHz": 90.2, "highest_NQR_line_MHz": 15.0}, "Ge1": {"Vzz_1e21_V_per_m2": -12.7, "asymmetry": 0.0, "isotope": "73Ge", "quadrupole_coupling_size_MHz": 60.0, "highest_NQR_line_MHz": 10.0}, "Ge2": {"Vzz_1e21_V_per_m2": -12.1, "asymmetry": 0.0, "isotope": "73Ge", "quadrupole_coupling_size_MHz": 57.5, "highest_NQR_line_MHz": 9.58}, "Ge3": {"Vzz_1e21_V_per_m2": 2.98, "asymmetry": 0.81, "isotope": "73Ge", "quadrupole_coupling_size_MHz": 14.1, "highest_NQR_line_MHz": 2.22}}}, "structure": {"cell": {"a": 4.579, "c": 11.324}, "sites": [["Ba", "2g", 0, 0.5, 0.2577], ["Ag", "1a", 0, 0, 0], ["Ag", "2g", 0, 0.5, 0.6238], ["In", "1b", 0.5, 0.5, 0], ["Ge", "1c", 0.5, 0.5, 0.5], ["Ge", "1d", 0, 0, 0.5], ["Ge", "2g", 0, 0.5, 0.8587]], "relaxed_in": "r²SCAN", "starting_structure": "a guess, made by putting other elements into a known structure and scaling its cell"}, "ground_state": {"method": "r²SCAN", "program": "dft", "energy_above_hull_meV_per_atom": 53, "magnetic_order": "none"}, "notes_on_the_results": {"notes": ["By Löwdin's projections, In's p orbital along the axis of Vzz holds 0.68 electrons, and the two across it 0.67 each on average. These counts move charge from anions to cations, so they compare only between sites with like neighbours, and to about 0.03 electron. In our tests an imbalance of under 0.2 electron followed the gradient poorly.", "At Ba, Ag1, Ag2, Ge1, Ge2 and Ge3, a coarser mesh of k-points may change the gradient by up to a quarter, or by 0.04 × 10²¹ V/m² where it is small.", "Where the asymmetry is near 1, Vzz's sign and axis say little."]}, "run_times": {"this_property": ["r²SCAN single point with electric field gradients, 2 runs (10 atoms): 17 s (784 k-points) and 33 s (1,620 k-points) on 16 vCPUs (AMD EPYC).", "r²SCAN single point (10 atoms, 384 k-points): 47 s on 4 vCPUs (AMD EPYC).", "Together these used 16 vCPU-minutes."]}}